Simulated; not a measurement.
{"formula": "CaPdSn", "space_group": "P-62m", "property": "optical response and colour of a metal", "method": {"name": "r²SCAN", "program": "dft", "known_error": "In our tests on 21 metals, its reflectance near 633 nm missed the measured one by 4 percentage points in the median, but by 19 to 28 in copper, TiN and AuAl₂, and in an earlier test by 38 in VN."}, "notes": ["The spectrum is that of independent particles, without local fields or spin–orbit coupling. The free electrons' damping isn't calculated, but taken as 0.1 eV. The transitions between bands are smeared by 0.1 eV, and their lifetimes, which would smooth peaks and dips, are left out.", "A reflectance is a flat surface's at normal incidence, and the colour is that of its mirror reflection in daylight. They and ε are means over polarisations. The film is free-standing and has that mean ε, and the sunlight is AM1.5G. The sphere is far smaller than the wavelength, and a value for a range is a mean over photon energy.", "The lowest plasmon is taken as the first energy at which ε₁ rises through zero with an ε₂ under 2, or under 5 if that zero is sharp. The strongest peak of energy loss can lie far higher. Over 8 eV ε₁ often grazes zero, so the plasmon can be many eV wide, and another zero could have counted. Its energy hasn't been tested against measurement."], "caution": "The crystal's structure or ground state is in some doubt; see the notes after the results.", "structure": {"cell": {"a": 7.415, "c": 4.22}, "sites": [["Ca", "3f", 0.409, 0, 0], ["Pd", "1a", 0, 0, 0], ["Pd", "2d", "1/3", "2/3", 0.5], ["Sn", "3g", 0.7473, 0, 0.5]], "relaxed_in": "r²SCAN", "starting_structure": "a calculated one from the Open Quantum Materials Database"}, "values": {"unscreened_plasma_energy_of_free_electrons_eV": 4.02, "least_unscreened_plasma_energy_over_polarisations_eV": 3.65, "polarisation_of_plasmon_and_onset": "across c", "lowest_plasmon_eV": 12.74, "interband_onset_eV": null, "reflectance_percent": {"450 nm": 48, "550 nm": 55, "633 nm": 55, "650 nm": 56}, "permittivity_at_633_nm": {"ε1": -4.0, "ε2": 15}, "interband_ε2": {"0.5 eV": 28, "0.75 eV": 45, "1 eV": 38, "1.25 eV": 23, "1.5 eV": 20, "2 eV": 15, "3 eV": 8.9, "5 eV": 6.2}, "plasmonic_quality_−ε1/ε2_at_633_nm": 0.26, "colour_CIELAB": {"L*": 79, "a*": -3, "b*": 6, "C*": 7}, "sunlight_absorbed_by_an_opaque_piece_percent": 42, "daylight_through_a_10_nm_film_percent": 32, "width_of_hyperbolic_range_eV": 0.0, "absorption_of_a_small_sphere_in_water_um2_per_um3": {"400 to 700 nm": 23, "700 to 1350 nm": 5.9}, "mean_interband_ε2_from_800_to_2500_nm": 31}, "ground_state": {"method": "r²SCAN", "program": "dft", "energy_above_hull_meV_per_atom": 38, "magnetic_order": "none"}, "notes_on_the_results": {"notes": ["The free electrons' plasma energy is 4.02 eV (4.2 across c and 3.7 along c). The plasmon is given for light polarised across c, where the crystal conducts best. That polarisation's ε₁ first rises through zero at 0.65 eV, but with an ε₂ of 53 that is too damped to count as a plasmon. The lowest zero that is sharp, or has little loss, is the plasmon at 12.74 eV.", "Up to 8 eV, the mean ε₂ of the transitions between bands has a local peak of 48 at 0.8 eV. For light polarised across c, the ε₂ of the transitions between bands is already over 1 at 0.3 eV, the lowest energy that is looked at, so no onset is given. A clear window, in which it stays under 1 just above the plasmon, is looked for only where the plasmon lies under 5 eV.", "At 633 nm, by axis, ε is −7.6 + 17i across c and 3.1 + 13i along c. Depending on the polarisation, it reflects 61% across c and 42% along c, a contrast of 19 points.", "The absorption of a small sphere of it in water has no strong, clear peak between 0.5 and 5 eV, but rises to 83 μm² per μm³ by 5 eV. The sphere's plasmon needs ε₁ near −3.5 and a small ε₂.", "From 1.16 eV to 2.94 eV, ε₁ is negative for one polarisation and positive for another, and that is the widest of several such stretches. But to count as hyperbolic it has to be larger in size than ε₂ in both, and no such range is 0.05 eV wide. Within that stretch it comes nearest at 2.16 eV, where ε is −8.4 + 14i across c and 5.4 + 12i along c.", "The remaining notes are on the crystal's structure and ground state.", "The crystal lies 38 meV per atom above another structure of this formula, one from the Materials Project in space group Pnma."]}, "run_times": {"this_property": ["r²SCAN single point with independent-particle optics (9 atoms, 360 k-points, 152 bands, k·p interpolation between the k-points): 1.8 min on 4 vCPUs (Intel Xeon)."]}}